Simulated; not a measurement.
{"formula": "Fe2Mo2O7(SeO3)2·H2O", "space_group": "C2/c", "property": "electric field gradients and quadrupole couplings", "method": {"name": "r²SCAN+U (U = 2.5 eV on Fe and 2.7 eV on Mo)", "program": "dft", "known_error": "In our tests on 74 crystals, none a known magnet or with a U, 83 quadrupole couplings lay typically 10% from the measured ones, but small ones can be far off, and in four salts with nearly degenerate d orbitals Fe's Mössbauer splittings were mostly 1.6 to 3 times too large."}, "notes": ["The gradients are for atoms at rest. Vzz is the tensor's principal value of largest size. A coupling is the size of eQVzz/h, for the isotope's tabulated quadrupole moment Q (Stone, IAEA, INDC(NDS)-0833, 2021). A site's number counts its element's sites in the structure's order.", "The gradients are those of the magnetic state, whose order, uneven filling of the orbitals or slight distortion can give a site a gradient or an asymmetry that the structure's symmetry forbids. Where it makes a site's atoms differ, the largest is given. An NQR line leaves out the hyperfine field of that order, which would split it.", "Our tests had no ²H. Where water or a CH₃, NH₃ or NH₄ group turns, a measured coupling is an average, and can be far smaller.", "The remaining notes are on the crystal's structure and ground state.", "In our tests on oxides, the gap in r²SCAN with a U missed measured ones by 0.5 eV on average, and was about as often too wide as too narrow.", "r²SCAN+U can choose the wrong magnetic order, or give one to a crystal that really has none."], "caution": "Some of these results are doubtful; see the notes after them.", "values": {"sites": {"Fe": {"Vzz_1e21_V_per_m2": -1.85, "asymmetry": 0.44}, "Mo": {"Vzz_1e21_V_per_m2": 10.9, "asymmetry": 0.92, "isotope": "95Mo", "quadrupole_coupling_size_MHz": 5.79, "highest_NQR_line_MHz": 1.55}, "H": {"Vzz_1e21_V_per_m2": 3.45, "asymmetry": 0.1, "isotope": "2H", "quadrupole_coupling_size_MHz": 0.239, "highest_NQR_line_MHz": 0.185}, "Se": {"Vzz_1e21_V_per_m2": -35.1, "asymmetry": 0.06}, "O1": {"Vzz_1e21_V_per_m2": -12.4, "asymmetry": 0.81, "Vzz_axis": "at 90° to the line to its nearest atom, an H", "isotope": "17O", "quadrupole_coupling_size_MHz": 7.67, "highest_NQR_line_MHz": 2.09}, "O2": {"Vzz_1e21_V_per_m2": 5.33, "asymmetry": 0.73, "Vzz_axis": "at 26° to its shortest bond (to Mo)", "isotope": "17O", "quadrupole_coupling_size_MHz": 3.3, "highest_NQR_line_MHz": 0.913}, "O3": {"Vzz_1e21_V_per_m2": 2.48, "asymmetry": 0.67, "Vzz_axis": "at 87° to its shortest bond (to Mo)", "isotope": "17O", "quadrupole_coupling_size_MHz": 1.54, "highest_NQR_line_MHz": 0.43}, "O4": {"Vzz_1e21_V_per_m2": 13.8, "asymmetry": 0.34, "Vzz_axis": "towards a neighbouring Se", "isotope": "17O", "quadrupole_coupling_size_MHz": 8.52, "highest_NQR_line_MHz": 2.5}, "O5": {"Vzz_1e21_V_per_m2": 14.1, "asymmetry": 0.47, "Vzz_axis": "towards a neighbouring Se", "isotope": "17O", "quadrupole_coupling_size_MHz": 8.76, "highest_NQR_line_MHz": 2.53}, "O6": {"Vzz_1e21_V_per_m2": -3.51, "asymmetry": 0.84, "Vzz_axis": "at 86° to its shortest bond (to Mo)", "isotope": "17O", "quadrupole_coupling_size_MHz": 2.18, "highest_NQR_line_MHz": 0.59}, "O7": {"Vzz_1e21_V_per_m2": 4.64, "asymmetry": 0.82, "Vzz_axis": "at 15° to its shortest bond (to Mo)", "isotope": "17O", "quadrupole_coupling_size_MHz": 2.87, "highest_NQR_line_MHz": 0.782}, "O8": {"Vzz_1e21_V_per_m2": 14.5, "asymmetry": 0.16, "Vzz_axis": "towards a neighbouring Se", "isotope": "17O", "quadrupole_coupling_size_MHz": 8.98, "highest_NQR_line_MHz": 2.68}}}, "structure": {"cell": {"a": 19.921, "b": 5.473, "c": 13.501, "beta": 132.24}, "sites": [["Fe", "8f", 0.2322, 0.1498, 0.3739], ["Mo", "8f", 0.1045, 0.1411, 0.9126], ["H", "8f", 0.0319, 0.2853, 0.2345], ["Se", "8f", 0.1234, 0.3511, 0.6738], ["O", "4e", 0, 0.1797, 0.25], ["O", "4e", 0, 0.7107, 0.25], ["O", "8f", 0.065, 0.0655, 0.987], ["O", "8f", 0.1322, 0.3903, 0.2517], ["O", "8f", 0.1417, 0.1283, 0.7817], ["O", "8f", 0.1688, 0.4024, 0.9978], ["O", "8f", 0.1891, 0.1083, 0.4769], ["O", "8f", 0.2252, 0.3282, 0.7187]], "relaxed_in": "r²SCAN+U (U = 2.5 eV on Fe and 2.7 eV on Mo)", "starting_structure": "a calculated one from the Materials Project"}, "ground_state": {"method": "r²SCAN+U", "program": "dft", "energy_above_hull_meV_per_atom": 0, "magnetic_order": "antiferromagnetic"}, "notes_on_the_results": {"notes": ["By Löwdin's projections, O4's p orbital along the axis of Vzz holds 1.42 electrons, and the two across it 1.80 each on average; O5's p orbital along the axis of Vzz holds 1.42 electrons, and the two across it 1.81 each on average; O8's p orbital along the axis of Vzz holds 1.42 electrons, and the two across it 1.80 each on average. These counts move charge from anions to cations, so they compare only between sites with like neighbours, and to about 0.03 electron. In our tests such counts followed large changes of a gradient, but not always those of about 10%.", "Where the asymmetry is near 1, Vzz's sign and axis say little."]}, "run_times": {"this_property": ["r²SCAN+U single point with electric field gradients (88 atoms, 48 k-points, spin-polarised): 17 min on 16 vCPUs (AMD EPYC).", "r²SCAN+U single point (88 atoms, 48 k-points, spin-polarised): 6.2 min on 32 vCPUs (AMD EPYC).", "Together these used 7.9 vCPU-hours."]}}